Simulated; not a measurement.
{"formula": "Zr3FeAl3Ge2", "space_group": "P-62m", "property": "magnetocrystalline anisotropy and orbital moments", "method": {"name": "r²SCAN with spin–orbit coupling, in the projected form, by second variation, summed by tetrahedra", "program": "dft", "known_error": "On 20 ferromagnetic metals in our tests, given their measured structures and orders, it had the measured easy direction for 16 and the anisotropy constant within a factor of two for 10, but another order can reverse its sign. r²SCAN has no unique form for spins that can tilt. On 60 random magnets with small cells, in the DFT code but with smearing, older PAW data and coarser k-meshes, the spin–orbit part in its multicollinear form, which we trust less, differed from the projected form's by a median of 21%, and had the other sign for 6. In the projected form, second variation came within 10% of self-consistent runs for 56 of the 58 of those that had both."}, "notes": ["The anisotropy is for 0 K, and includes the dipolar energy. We haven't tested the orbital moments against measurements.", "The remaining notes are on the crystal's structure and ground state.", "r²SCAN puts the magnetic metals Cr, Fe and Co too low in energy beside many of their compounds, so one that has been made can seem unstable, most of all where that element is among its competing phases.", "r²SCAN can give a metal moments that are too large, or that the real one lacks, and can choose the wrong order."], "structure": {"cell": {"a": 6.686, "c": 3.955}, "sites": [["Zr", "3f", 0.3968, 0, 0], ["Fe", "1a", 0, 0, 0], ["Al", "3g", 0.7688, 0, 0.5], ["Ge", "2d", "1/3", "2/3", 0.5]], "relaxed_in": "r²SCAN", "starting_structure": "a calculated one from the Alexandria database"}, "values": {"anisotropy_constant_MJ_per_m3": 0.2, "anisotropy_energy_meV_per_magnetic_atom": 0.19, "easy_axis": "c", "hard_axis": "b", "direction_is_clear_of_the_k_point_error": true, "orbital_moments_μB": {"spins along c": {"Zr": -0.007, "Fe": 0.045}, "spins along [210]": {"Zr": 0.001, "Fe": 0.039}}}, "ground_state": {"method": "r²SCAN", "program": "dft", "energy_above_hull_meV_per_atom": 41, "magnetic_order": "antiferromagnetic"}, "notes_on_the_results": {"notes": ["In the calculated order, spins are parallel out to 3.95 Å, and opposed in 2/3 of the Fe–Fe pairs at 6.69 Å and in 2/3 at 7.77 Å. The real crystal's pattern can be another.", "Spin–orbit coupling is added to the collinear state by second variation. In r²SCAN the spin moments within atomic spheres are Zr ±0.09 and ±0.03; Fe ±1.57 μB.", "The easiest direction is c. Spins along [210] cost 0.193 meV per magnetic atom more, and along b, the hardest, 0.213. The barrier between the first two is K = 0.202 MJ/m³, to within about 0.024 from the k-points and how they are summed. The order has less symmetry than the crystal, and this is for the domain whose spins are reversed by the shortest step along [110] and kept by that along b.", "In meV per magnetic atom, the energy along [210] less that along c is made of +0.150 from spin–orbit coupling in second variation with smearing, +0.033 from removing the smearing and +0.009 from the dipolar fields between the atoms (without a sample's shape). Half the change in each element's spin–orbit energy is Zr +0.153, Fe −0.019, Al +0.000, Ge +0.006. That splits what two elements cause together equally between them, and would add up to the first part if second order were exact.", "Orbital moments are means over a site's atoms, projected on orthogonalised (Löwdin) atomic orbitals, in second variation, and positive where parallel to the atom's spin.", "The dipolar part is summed over the spin density of the run without spin–orbit coupling. It leaves out each atom's field on itself, taking an atom to be all the points that lie nearest to it. With touching spheres as the atoms, it would be +0.010 meV per magnetic atom, in place of +0.009.", "In its projected form, r²SCAN sees the spin density only along the direction that is being tested, so a tilt of the spins away from that direction has no exchange field.", "The finest k-mesh has 1,152 points. The directions' energies are summed on it by tetrahedra, which have no smearing but converge more slowly with the k-mesh. The density, the spin and orbital moments and the elements' shares have a Gaussian smearing of 0.1 eV. The PAW data and the cutoff, of 561 eV, are the defaults of the DFT code."]}, "run_times": {"this_property": ["r²SCAN single point (18 atoms, 144 k-points, spin-polarised): 44 s on 8 vCPUs (Intel Xeon).", "NumPy and SciPy, dipolar sum over the spin density: 8 s on 8 vCPUs (Intel Xeon).", "r²SCAN single point with force-theorem magnetic anisotropy, continued from the converged state (18 atoms, 144 k-points, 1,152-point k-mesh for the non-self-consistent bands, spin-polarised): 10 min on 8 vCPUs (Intel Xeon).", "Together these used 89 vCPU-minutes."]}}